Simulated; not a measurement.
{"formula": "Ba2YInSe5", "space_group": "Cmc2_1", "property": "the band gap in LAK, TASK, mTASK or HLE17, semilocal stand-ins for a hybrid", "method": {"name": "a meta-GGA made for gaps, starting from the crystal as relaxed in r²SCAN+rVV10", "program": "VASP 6.6.1", "settings": {"functional": "TASK"}, "run_in": "TASK", "in_general": "Each meta-GGA is self-consistent on the ground state's structure and magnetic order, without spin–orbit coupling. In our tests against measured gaps, mean errors for s–p semiconductors and wide-gap insulators were: TASK +0.1 and −0.5 eV, mTASK +0.4 and +0.5, LAK −0.2 and −2.4, HLE17 −0.3 and −1.7, and r²SCAN −0.6 and −2.5. All were low for oxides with empty d shells, and TASK averaged −0.7 in oxides and fluorides. VASP gives the levels, and our own scripts find the band edges. Any check in GPAW calls Libxc through a wrapper of our own for LAK and HLE17, and makes some of its PAW files afresh."}, "structure": {"cell": {"a": 4.27, "b": 18.811, "c": 13.322}, "sites": [["Ba", "4a", 0, 0.1172, 0], ["Ba", "4a", 0, 0.1325, 0.3679], ["Y", "4a", 0, 0.2107, 0.6639], ["In", "4a", 0, 0.4482, 0.2449], ["Se", "4a", 0, 0.05, 0.6314], ["Se", "4a", 0, 0.291, 0.0238], ["Se", "4a", 0, 0.3129, 0.3127], ["Se", "4a", 0, 0.3568, 0.6813], ["Se", "4a", 0, 0.4948, 0.9163]], "relaxed_in": "r²SCAN+rVV10", "starting_structure": "a measured one from the Crystallography Open Database"}, "values": {"band_gap_in_TASK_in_eV": 2.23, "excess_of_the_least_direct_gap_over_the_band_gap_in_TASK_in_eV": 0}, "notes_on_the_results": {"notes": ["Band gap in TASK, by VASP, on the structure that r²SCAN+rVV10 gave: 2.23 eV, direct, at Γ.", "Band gap in r²SCAN+rVV10 itself, by our DFT code in the ground state: 1.58 eV, direct, at Γ."]}, "run_times": {"this_calculation": ["VASP, TASK ground state and band-edge search (18 atoms, 20 k-points): 14 min on 16 vCPUs (AMD EPYC)."]}}